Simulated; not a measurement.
{"formula": "CrF3", "space_group": "R-3c", "property": "relaxed structure and ground state", "method": {"name": "optB86b-vdW", "program": "VASP 6.6.1", "in_general": "The crystal is relaxed with density functional theory in VASP, a plane-wave PAW code, using optB86b-vdW, a nonlocal van der Waals functional, with spin. DFT starts from a learned potential's guess (PET-MAD or PET-OMat) where that lies near the starting structure, and from the starting structure too where the guess goes far. A few collinear magnetic orders are tried wherever a moment survives, and the relaxation keeps the starting symmetry unless such an order lowers it. All this is at 0 K, for perfectly ordered crystals, without zero-point energy, spin–orbit coupling or a Hubbard U. VASP gives the energies, forces and stresses, and our own optimiser moves the atoms and the cell, with the stress corrected for the finite cutoff.", "caveats": ["This functional's exchange is a GGA's, which makes a magnetic insulator's gap far too narrow, or closes it. In our test rev-vdW-DF2 gave NiCl₂ 1.0 eV, where HSE06 gave 4.2."]}, "notes": ["This functional's exchange is a GGA's, which makes a magnetic insulator's gap far too narrow, or closes it. In our test rev-vdW-DF2 gave NiCl₂ 1.0 eV, where HSE06 gave 4.2."], "caution": "Some of these results are doubtful; see the notes after them.", "structure": {"cell": {"a": 4.899, "c": 13.321}, "sites": [["Cr", "6b", 0, 0, 0], ["F", "18e", 0.365, 0, 0.25]], "relaxed_in": "optB86b-vdW", "starting_structure": "a measured one from the Crystallography Open Database", "before_relaxation": {"space_group": "R-3c", "cell": {"a": 4.986, "c": 13.214}, "sites": [["Cr", "6b", 0, 0, 0], ["F", "18e", 0.3847, 0, 0.25]]}}, "values": {"volume_Å3_per_atom": 11.54, "density_g_per_cm3": 3.92, "formation_energy_eV_per_atom": -2.752, "band_gap_eV": 1.79, "least_direct_gap_eV": 1.82, "magnetic_order": "antiferromagnetic", "net_spin_moment_μB_per_formula_unit": 0.0, "largest_atomic_spin_moment_μB": 2.33}, "measured": ["Measured at an unlisted temperature: a = 4.986 Å and c = 13.214 Å (Acta Crystallographica B, 2004; COD 2102652). The relaxed volume is 2.7% smaller. In the measured cell, the relaxed fractional coordinates put every atom within 0.10 Å of its measured place."], "notes_on_the_results": {"notes": ["Relaxed CrF₃: space group R-3c, 8 atoms in the primitive cell, 11.54 Å³ per atom, 3.92 g/cm³", "Neighbours: Cr has 6 F at 1.92 Å [CrF₆ octahedron]. F has 2 Cr at 1.92 Å (140° apart). The shortest Cr–Cr distance is 3.60 Å.", "Formation energy: −2.752 eV per atom, from antiferromagnetic bcc Cr (space group Im-3m) and F₂ molecules.", "Magnetism: antiferromagnetic, with no net moment. Spins are opposed in all of the Cr–Cr pairs at 3.60 Å and in none at 4.90 Å. The spins form alternating (001) layers, 2.2 Å apart. The moments within atomic spheres, whose radii are about 0.4 of each atom's shortest bond and so grow with it, are Cr ±2.33 μB.", "This is the lowest state found from eight collinear starts. On the structure relaxed from parallel spins, rougher runs with fewer k-points give the states these energies in meV per Cr, by the share of Cr–Cr pairs that are opposed: half at 3.59 Å, 2/3 at 4.87 Å and 2/3 at 5.26 Å, −0.4; parallel, 0; 1/3 at 3.59 Å, 2/3 at 4.87 Å and 2/3 at 5.26 Å, +0.1; 2/3 at 3.59 Å, 2/3 at 4.87 Å and 2/3 at 5.26 Å, +0.5; this order (all at 3.59 Å, none at 4.87 Å and none at 5.26 Å), +1.6. With each relaxed and with the full k-points, this state lies 0.7 meV per Cr below parallel spins. The order that is lowest in the list has no final run to set against this one, so the pattern of the opposed spins is in doubt. The list leaves out further states, from +2.2 up.", "Band gap (optB86b-vdW): 1.79 eV, indirect, from the zone-boundary point k = (0.5, 0, 0.5) to a point near k = (0, 0.22, 0.42). The least direct gap is 1.82 eV, at the zone-boundary point k = (0, 0.5, 1). Here k is in the reciprocal axes of the conventional cell."], "on_the_method": {"caveats": ["The order that is lowest in the list has no final run to set against this one, so the pattern of the opposed spins is in doubt."]}}, "run_times": {"this_calculation": ["The learned potential PET-OMat, first guess at the structure, which DFT may not use (8 atoms): 12 s on 4 vCPUs (Intel Xeon).", "VASP, optB86b-vdW single point, 6 runs (8 atoms): from 26 s (4×4×4 k-mesh, spin-polarised, light settings) to 93 s (6×6×6 k-mesh, spin-polarised) on 16 vCPUs (Intel Xeon), summing to 5.2 min.", "VASP, optB86b-vdW single point, 6 runs (spin-polarised): from 48 s (16 atoms, 32 k-points, light settings) to 2.5 min (32 atoms, 16 k-points, light settings) on 32 vCPUs, summing to 8.3 min.", "The learned potential PET-OMat, finite-difference Hessian to precondition DFT's relaxation, 3 runs: from 12 s (8 atoms) to 14 s (16 atoms) on 4 vCPUs (AMD EPYC), summing to 40 s.", "VASP, optB86b-vdW relaxation, 2 runs (8 atoms, 4×4×4 k-mesh, spin-polarised): 3.2 min (5 steps) and 3.8 min (3 steps) on 16 vCPUs (AMD EPYC).", "VASP, optB86b-vdW relaxation (16 atoms, 30 k-points, spin-polarised, 4 steps): 3.7 min on 32 vCPUs (AMD EPYC).", "VASP, optB86b-vdW single point with band energies (8 atoms, 6×6×6 k-mesh, bands at 223 k-points, spin-polarised): 5.6 min on 16 vCPUs (Intel Xeon).", "Together these used 11 vCPU-hours."]}}